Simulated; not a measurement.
{"formula": "ThZn2", "space_group": "P6/mmm", "property": "optical response and colour of a metal", "method": {"name": "r²SCAN", "program": "dft", "known_error": "In our tests on 21 metals, its reflectance near 633 nm missed the measured one by 4 percentage points in the median, but by 19 to 28 in copper, TiN and AuAl₂, and in an earlier test by 38 in VN."}, "notes": ["The spectrum is that of independent particles, without local fields or spin–orbit coupling. The free electrons' damping isn't calculated, but taken as 0.1 eV. The transitions between bands are smeared by 0.1 eV, and their lifetimes, which would smooth peaks and dips, are left out.", "A reflectance is a flat surface's at normal incidence, and the colour is that of its mirror reflection in daylight. They and ε are means over polarisations. The film is free-standing and has that mean ε, and the sunlight is AM1.5G. The sphere is far smaller than the wavelength, and a value for a range is a mean over photon energy.", "The lowest plasmon is taken as the first energy at which ε₁ rises through zero with an ε₂ under 2, or under 5 if that zero is sharp. The strongest peak of energy loss can lie far higher. Over 8 eV ε₁ often grazes zero, so the plasmon can be many eV wide, and another zero could have counted. Its energy hasn't been tested against measurement.", "The remaining notes are on the crystal's structure and ground state.", "A real form can lie above another if it is made at high pressure or temperature. DFT can also misrank two forms, as r²SCAN puts rutile above anatase, and hcp Co above bcc."], "caution": "The crystal's structure or ground state is in some doubt; see the notes after the results.", "structure": {"cell": {"a": 4.52, "c": 3.633}, "sites": [["Th", "1a", 0, 0, 0], ["Zn", "2d", "1/3", "2/3", 0.5]], "relaxed_in": "r²SCAN", "starting_structure": "a measured one from the Crystallography Open Database"}, "values": {"unscreened_plasma_energy_of_free_electrons_eV": 4.7, "least_unscreened_plasma_energy_over_polarisations_eV": 4.38, "polarisation_of_plasmon_and_onset": "along c", "lowest_plasmon_eV": 13.59, "interband_onset_eV": null, "reflectance_percent": {"450 nm": 69, "550 nm": 71, "633 nm": 69, "650 nm": 68}, "permittivity_at_633_nm": {"ε1": -13, "ε2": 33}, "interband_ε2": {"0.5 eV": 36, "0.75 eV": 32, "1 eV": 32, "1.25 eV": 28, "1.5 eV": 36, "2 eV": 30, "3 eV": 6.4, "5 eV": 7.3}, "plasmonic_quality_−ε1/ε2_at_633_nm": 0.39, "colour_CIELAB": {"L*": 87, "a*": -2, "b*": 2, "C*": 2}, "sunlight_absorbed_by_an_opaque_piece_percent": 35, "daylight_through_a_10_nm_film_percent": 18, "width_of_hyperbolic_range_eV": 0.0, "absorption_of_a_small_sphere_in_water_um2_per_um3": {"400 to 700 nm": 18, "700 to 1350 nm": 4.2}, "mean_interband_ε2_from_800_to_2500_nm": 32}, "ground_state": {"method": "r²SCAN", "program": "dft", "energy_above_hull_meV_per_atom": 22, "magnetic_order": "none"}, "notes_on_the_results": {"notes": ["The free electrons' plasma energy is 4.70 eV (4.4 across c and 5.3 along c). The plasmon is given for light polarised along c, where the crystal conducts best. That polarisation's ε₁ first rises through zero at 1.22 eV, but with an ε₂ of 35 that is too damped to count as a plasmon. The lowest zero that is sharp, or has little loss, is the plasmon at 13.59 eV.", "Up to 8 eV, the mean ε₂ of the transitions between bands has local peaks of 37 at 1.6 eV, 9.0 at 5.2 eV and 6.5 at 7.0 eV. For light polarised along c, the ε₂ of the transitions between bands is already over 1 at 0.3 eV, the lowest energy that is looked at, so no onset is given. A clear window, in which it stays under 1 just above the plasmon, is looked for only where the plasmon lies under 5 eV.", "At 633 nm, by axis, ε is −7.0 + 34i across c and −24 + 30i along c. Depending on the polarisation, it reflects 65% across c and 76% along c, a contrast of 11 points.", "Between 0.5 and 5 eV, a small sphere of it in water absorbs with its most prominent peak at 3.41 eV, where its cross-section for each volume is 56 μm² per μm³ and ε is −2.2 + 6.1i for the polarisation that absorbs most. The sphere's plasmon needs ε₁ near −3.5 and a small ε₂.", "From 3.84 eV to 4.97 eV, ε₁ is negative for one polarisation and positive for another, and that is the widest of several such stretches. But to count as hyperbolic it has to be larger in size than ε₂ in both, and no such range is 0.05 eV wide. Within that stretch it comes nearest at 4.64 eV, where ε is 2.7 + 8.1i across c and −1.8 + 6.7i along c.", "The remaining notes are on the crystal's structure and ground state.", "The crystal lies 22 meV per atom above another structure of this formula, one built by analogy with a form of ThHg₂, in space group P6_3/mmc."]}, "run_times": {"this_property": ["r²SCAN single point with independent-particle optics (3 atoms, 1,200 k-points, 31 empty bands): 6.9 min on 4 vCPUs (AMD EPYC)."]}}